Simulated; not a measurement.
{"formula": "Ca2Rh3CuSn4", "space_group": "P-4m2", "property": "relaxed structure and formation energy", "method": {"name": "r²SCAN", "program": "dft", "known_error": "On alloys and other crystals with few anions or none in our tests, it missed measured formation enthalpies by 0.05 eV per atom and volumes by 1.5% on average. Its competing phases and elements may have used any of our builds. Put on one zero, their energies agreed within 0.13 meV per atom in nine of ten, but about one magnetic run in fifty ended in another state."}, "notes": ["A learned potential took the relaxation's first steps, and DFT finished it. No distortion of lower symmetry was looked for, except any that an order of spins or orbitals brings, so the crystal may be unstable against one.", "The values with spin–orbit coupling rest on a further run, with no atom moved. All the others leave it out.", "The hull is built from a list of measured and predicted phases of these elements, in the same method. Most of those were relaxed by a learned potential and then loosely by DFT, which in a few left the potential's cell as it was.", "In our tests the cohesive energies of 22 transition metals missed by 0.4 eV per atom on average, and a compound carries its elements' errors in proportion.", "The states at the Fermi level are averaged over about 0.1 eV.", "A label such as Rh1 counts that element's sites, in the structure's order.", "The formation energy is relative to fcc Ca, fcc Rh, fcc Cu and grey Sn.", "Our list of phases has no other structure of this formula, so none was compared.", "r²SCAN puts grey tin, the reference for Sn, about 0.1 eV per atom too far below white tin, the metal (against the real difference in Mehl et al., arXiv:2010.07168). So a metal's formation energy can be about 0.1 eV too high for each Sn atom, as our fit to measured intermetallics also finds, with a wide scatter. That changes its energy above the hull only where elemental Sn is a competing phase."], "structure": {"cell": {"a": 4.507, "c": 10.541}, "sites": [["Ca", "2g", 0, 0.5, 0.2429], ["Rh", "1a", 0, 0, 0], ["Rh", "2g", 0, 0.5, 0.631], ["Cu", "1b", 0.5, 0.5, 0], ["Sn", "1c", 0.5, 0.5, 0.5], ["Sn", "1d", 0, 0, 0.5], ["Sn", "2g", 0, 0.5, 0.8758]], "relaxed_in": "r²SCAN", "before_relaxation": {"source": "a calculated one from the Alexandria database", "space_group": "P-4m2", "cell": {"a": 4.581, "c": 10.525}, "sites": [["Ca", "2g", 0, 0.5, 0.2414], ["Rh", "1a", 0, 0, 0], ["Rh", "2g", 0, 0.5, 0.6297], ["Cu", "1b", 0.5, 0.5, 0], ["Sn", "1c", 0.5, 0.5, 0.5], ["Sn", "1d", 0, 0, 0.5], ["Sn", "2g", 0, 0.5, 0.8765]]}}, "values": {"formation_energy_eV_per_atom": -0.54, "energy_above_hull_meV_per_atom": 73, "cohesive_energy_eV_per_atom": 4.28, "band_gap_eV": 0.0, "states_at_fermi_level_per_eV_per_atom": 0.54, "unenhanced_sommerfeld_coefficient_mJ_per_K2_per_mol_of_atoms": 1.28, "density_g_per_cm3": 7.19, "volume_Å3_per_atom": 21.41, "magnetic_order": "none", "formation_energy_with_spin_orbit_eV_per_atom": -0.537, "band_gap_with_spin_orbit_eV": 0.0, "states_at_fermi_level_with_spin_orbit_per_eV_per_atom": 0.55, "dimensions_of_bonding": 3, "is_polar": false, "nearest_neighbours_Å": {"Rh–Sn": 2.58, "Cu–Sn": 2.61, "Ca–Rh": 3.41}, "neighbours": {"Ca": "6 Rh (2 at 3.41 and 4 at 3.45 Å), 2 Cu at 3.41 Å and 8 Sn (4 at 3.42 and 4 at 3.52 Å) [1 more Sn at 3.87 Å]", "Rh1": "4 Sn at 2.61 Å, 4 Cu at 3.19 Å and 4 Ca at 3.41 Å", "Rh2": "5 Sn (1 at 2.58 and 4 at 2.64 Å) and 4 Ca at 3.45 Å", "Cu": "4 Sn at 2.61 Å, 4 Rh at 3.19 Å and 4 Ca at 3.41 Å", "Sn1 and Sn2": "4 Rh at 2.64 Å, 4 Sn at 3.19 Å and 4 Ca at 3.52 Å [distorted cuboctahedron]", "Sn3": "3 Rh (1 at 2.58 and 2 at 2.61 Å), 2 Cu at 2.61 Å and 4 Ca at 3.42 Å [1 more Ca at 3.87 Å]"}, "lowest_mixture_of_other_formulas": [{"formula": "CaRhSn", "space_group": "Pnma", "share_of_atoms": 0.4, "formation_energy_eV_per_atom": -0.751, "structure_is_from": "OQMD"}, {"formula": "CaRh4Sn6", "space_group": "I-42m", "share_of_atoms": 0.367, "formation_energy_eV_per_atom": -0.597, "structure_is_from": "OQMD"}, {"formula": "CaRhSn2", "space_group": "Cmcm", "share_of_atoms": 0.133, "formation_energy_eV_per_atom": -0.697, "structure_is_from": "the Materials Project"}, {"formula": "Cu", "share_of_atoms": 0.1}], "energy_above_that_mixture_meV_per_atom": 73}, "notes_on_the_results": {"notes": ["No lower state came from starting with parallel or opposed spins."]}, "run_times": {"relaxation_and_ground_state": ["The learned potential PET-MAD, first guess at the structure, which DFT may not use (10 atoms): 15 s on 4 vCPUs (AMD EPYC).", "r²SCAN single point, 8 runs: from 19 s (10 atoms, 144 k-points, spin-polarised, light settings) to 77 s (20 atoms, 72 k-points, spin-polarised, light settings) on 4 vCPUs, summing to 5.5 min.", "r²SCAN single point (20 atoms, 72 k-points, spin-polarised, light settings): 27 s on 16 vCPUs (Intel Xeon).", "r²SCAN relaxation, 2 runs (10 atoms): 16 s (192 k-points, 6 steps) and 17 s (384 k-points, 5 steps) on 16 vCPUs (AMD EPYC).", "r²SCAN single point with band energies (10 atoms, 216 k-points, bands at 121 k-points): 18 s on 16 vCPUs (AMD EPYC).", "r²SCAN single point with density of states (10 atoms, 147 k-points, 1,176-point k-mesh for the density of states): 11 s on 16 vCPUs (AMD EPYC).", "r²SCAN+SOC single point with density of states (10 atoms, 147 k-points, 1,176-point k-mesh for the density of states): 47 s on 16 vCPUs (AMD EPYC).", "Together these used 59 vCPU-minutes."]}}